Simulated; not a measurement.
{"series": "Binding of Cl⁻, to give Ir(III) with n × chloride, at a net charge of +3 − n", "what_changes": "the number of ligands, n", "about": "These values are gathered from the members' own records, and the series may have further members that aren't given here. A pair of members is compared in the methods that have both. The methods disagree on it if two put it in opposite orders, each by more than any stated margin, and it's otherwise too close to tell if one is within that margin. Signs are counted likewise. A percentage is null where the mean size is within the margin. Agreement between methods doesn't show that they're right.", "quantities": [{"quantity": "log₁₀ K of binding, with 12 outer waters", "methods_and_checks": ["Single points in def2-TZVPD and SMD water, with any CCSD(T) in a local approximation (DLPNO) and near its basis limit, on B3LYP-D4's structures and vibrations of the lowest forms that a learned potential proposed, at 25 °C. Any CCSD(T) has ωB97M-V's outer waters. All methods share their arrangements, which scatter by about 6 kJ/mol a solute, so small differences between members may be chance. Against 553 binding constants that were measured, or follow from measured constants, ωB97M-V's values with 12 outer waters were 2.5 powers of ten off on average (50% of their mean size), with a mean error of +1.8. The other methods' average misses were: PBE0-D3(BJ) 3.3, r²SCAN-D4 2.9, CCSD(T) 2.5 (on 131). Between like-charged cases that differ only in the ion or the ligand, the 2741 changes were off by 67% of their measured mean size, and 92% of the 1754 of a power of ten or more had the right sign. Within one oxidation state, the 2708 changes were off by 67% of their measured mean size, and 92% of the 1736 of a power of ten or more had the right sign. The check of ωB97M-V, whose marks were 2 powers of ten, 50% and 85%, was missed."], "members": [{"member": "n = 1", "note": "[Ir(H₂O)₆]³⁺ + Cl⁻ ⇌ [IrCl(H₂O)₅]²⁺ + H₂O. Its record lists a doubt.", "ωB97M-V": 3.4, "PBE0-D3(BJ)": 3.7, "r²SCAN-D4": 3.7, "CCSD(T)": 6.1}, {"member": "n = 2", "note": "[IrCl(H₂O)₅]²⁺ + Cl⁻ ⇌ [IrCl₂(H₂O)₄]⁺ + H₂O. Its record lists a doubt.", "ωB97M-V": 0.3, "PBE0-D3(BJ)": 0.8, "r²SCAN-D4": 0.6, "CCSD(T)": 2.1}, {"member": "n = 3", "note": "[IrCl₂(H₂O)₄]⁺ + Cl⁻ ⇌ [IrCl₃(H₂O)₃] + H₂O.", "ωB97M-V": 2.8, "PBE0-D3(BJ)": 3.5, "r²SCAN-D4": 2.6, "CCSD(T)": 4.7}, {"member": "n = 4", "note": "[IrCl₃(H₂O)₃] + Cl⁻ ⇌ [IrCl₄(H₂O)₂]⁻ + H₂O.", "ωB97M-V": -0.3, "PBE0-D3(BJ)": 0.1, "r²SCAN-D4": -0.5, "CCSD(T)": 1.2}, {"member": "n = 5", "note": "[IrCl₄(H₂O)₂]⁻ + Cl⁻ ⇌ [IrCl₅(H₂O)]²⁻ + H₂O.", "ωB97M-V": -2.0, "PBE0-D3(BJ)": -2.1, "r²SCAN-D4": -2.4, "CCSD(T)": -0.9}, {"member": "n = 6", "note": "[IrCl₅(H₂O)]²⁻ + Cl⁻ ⇌ [IrCl₆]³⁻ + H₂O.", "ωB97M-V": -6.7, "PBE0-D3(BJ)": -6.4, "r²SCAN-D4": -7.5}], "agreement": {"margin": 0.5, "all methods": {"on_each_member's_sign": {"agree": 4, "disagree": 0, "too_close_to_tell": 2}, "on_each_pair's_order": {"agree": 14, "disagree": 0, "too_close_to_tell": 1}}, "PBE0-D3(BJ) against ωB97M-V": {"on_each_member's_sign": {"agree": 4, "disagree": 0, "too_close_to_tell": 2}, "on_each_pair's_order": {"agree": 14, "disagree": 0, "too_close_to_tell": 1}, "mean_difference": 0.35, "mean_absolute_difference_as_percent_of_the_mean_size": 14.8, "mean_absolute_difference_in_changes_between_members_as_percent_of_their_mean_size": 7.2}, "r²SCAN-D4 against ωB97M-V": {"on_each_member's_sign": {"agree": 4, "disagree": 0, "too_close_to_tell": 2}, "on_each_pair's_order": {"agree": 15, "disagree": 0}, "mean_difference": -0.167, "mean_absolute_difference_as_percent_of_the_mean_size": 14.2, "mean_absolute_difference_in_changes_between_members_as_percent_of_their_mean_size": 11.6}, "CCSD(T) against ωB97M-V": {"on_each_member's_sign": {"agree": 3, "disagree": 0, "too_close_to_tell": 2}, "on_each_pair's_order": {"agree": 10, "disagree": 0}, "mean_difference": 1.8, "mean_absolute_difference_as_percent_of_the_mean_size": 102.3, "mean_absolute_difference_in_changes_between_members_as_percent_of_their_mean_size": 25.9}}}, {"quantity": "log₁₀ K of binding, with no outer waters", "methods_and_checks": ["Single points in def2-TZVPD and SMD water, with any CCSD(T) in a local approximation (DLPNO) and near its basis limit, on B3LYP-D4's structures and vibrations of the lowest forms that a learned potential proposed, at 25 °C. Each species' form was chosen by ωB97M-V, allowing for outer waters, and so needn't be its lowest without them, or in another method. Against 553 binding constants that were measured, or follow from measured constants, ωB97M-V's values with no outer waters were 9.3 powers of ten off on average (185% of their mean size), with a mean error of +9.3. The other methods' average misses were: PBE0-D3(BJ) 10.0, r²SCAN-D4 10.1, LC-ωPBE-D3(BJ) 10.4, CCSD(T) 9.1 (on 188). Between like-charged cases that differ only in the ion or the ligand, the 2741 changes were off by 121% of their measured mean size, and 93% of the 1754 of a power of ten or more had the right sign. Within one oxidation state, the 2708 changes were off by 120% of their measured mean size, and 93% of the 1736 of a power of ten or more had the right sign. The check of ωB97M-V, whose marks were 2 powers of ten, 50% and 85%, was missed."], "members": [{"member": "n = 1", "note": "[Ir(H₂O)₆]³⁺ + Cl⁻ ⇌ [IrCl(H₂O)₅]²⁺ + H₂O. Its record lists a doubt.", "ωB97M-V": 16.1, "PBE0-D3(BJ)": 17.4, "r²SCAN-D4": 17.6, "LC-ωPBE-D3(BJ)": 16.7, "CCSD(T)": 18.9}, {"member": "n = 2", "note": "[IrCl(H₂O)₅]²⁺ + Cl⁻ ⇌ [IrCl₂(H₂O)₄]⁺ + H₂O. Its record lists a doubt.", "ωB97M-V": 11.9, "PBE0-D3(BJ)": 13.0, "r²SCAN-D4": 13.1, "LC-ωPBE-D3(BJ)": 12.2, "CCSD(T)": 13.7}, {"member": "n = 3", "note": "[IrCl₂(H₂O)₄]⁺ + Cl⁻ ⇌ [IrCl₃(H₂O)₃] + H₂O.", "ωB97M-V": 12.2, "PBE0-D3(BJ)": 13.1, "r²SCAN-D4": 13.2, "LC-ωPBE-D3(BJ)": 12.5, "CCSD(T)": 14.2}, {"member": "n = 4", "note": "[IrCl₃(H₂O)₃] + Cl⁻ ⇌ [IrCl₄(H₂O)₂]⁻ + H₂O.", "ωB97M-V": 8.1, "PBE0-D3(BJ)": 8.8, "r²SCAN-D4": 8.9, "LC-ωPBE-D3(BJ)": 8.2, "CCSD(T)": 9.6}, {"member": "n = 5", "note": "[IrCl₄(H₂O)₂]⁻ + Cl⁻ ⇌ [IrCl₅(H₂O)]²⁻ + H₂O.", "ωB97M-V": 3.8, "PBE0-D3(BJ)": 4.0, "r²SCAN-D4": 4.0, "LC-ωPBE-D3(BJ)": 3.7, "CCSD(T)": 4.8}, {"member": "n = 6", "note": "[IrCl₅(H₂O)]²⁻ + Cl⁻ ⇌ [IrCl₆]³⁻ + H₂O.", "ωB97M-V": -0.6, "PBE0-D3(BJ)": -0.6, "r²SCAN-D4": -0.8, "LC-ωPBE-D3(BJ)": -0.8}], "agreement": {"margin": 0.5, "all methods": {"on_each_member's_sign": {"agree": 6, "disagree": 0}, "on_each_pair's_order": {"agree": 14, "disagree": 0, "too_close_to_tell": 1}}, "PBE0-D3(BJ) against ωB97M-V": {"on_each_member's_sign": {"agree": 6, "disagree": 0}, "on_each_pair's_order": {"agree": 14, "disagree": 0, "too_close_to_tell": 1}, "mean_difference": 0.7, "mean_absolute_difference_as_percent_of_the_mean_size": 8.0, "mean_absolute_difference_in_changes_between_members_as_percent_of_their_mean_size": 8.4}, "r²SCAN-D4 against ωB97M-V": {"on_each_member's_sign": {"agree": 6, "disagree": 0}, "on_each_pair's_order": {"agree": 14, "disagree": 0, "too_close_to_tell": 1}, "mean_difference": 0.75, "mean_absolute_difference_as_percent_of_the_mean_size": 9.3, "mean_absolute_difference_in_changes_between_members_as_percent_of_their_mean_size": 10.4}, "LC-ωPBE-D3(BJ) against ωB97M-V": {"on_each_member's_sign": {"agree": 6, "disagree": 0}, "on_each_pair's_order": {"agree": 14, "disagree": 0, "too_close_to_tell": 1}, "mean_difference": 0.167, "mean_absolute_difference_as_percent_of_the_mean_size": 3.0, "mean_absolute_difference_in_changes_between_members_as_percent_of_their_mean_size": 4.8}, "CCSD(T) against ωB97M-V": {"on_each_member's_sign": {"agree": 5, "disagree": 0}, "on_each_pair's_order": {"agree": 9, "disagree": 0, "too_close_to_tell": 1}, "mean_difference": 1.82, "mean_absolute_difference_as_percent_of_the_mean_size": 17.5, "mean_absolute_difference_in_changes_between_members_as_percent_of_their_mean_size": 14.3}}}, {"quantity": "the product's shortest bond from the centre to that ligand, in Å", "methods_and_checks": ["B3LYP-D4 in C-PCM water, with no outer waters. Each species' form was chosen by ωB97M-V, allowing for outer waters, and so needn't be its lowest without them, or in another method."], "members": [{"member": "n = 1", "note": "In [IrCl(H₂O)₅]²⁺.", "B3LYP-D4": 2.335}, {"member": "n = 2", "note": "In [IrCl₂(H₂O)₄]⁺.", "B3LYP-D4": 2.376}, {"member": "n = 3", "note": "In [IrCl₃(H₂O)₃].", "B3LYP-D4": 2.344}, {"member": "n = 4", "note": "In [IrCl₄(H₂O)₂]⁻.", "B3LYP-D4": 2.352}, {"member": "n = 5", "note": "In [IrCl₅(H₂O)]²⁻.", "B3LYP-D4": 2.363}, {"member": "n = 6", "note": "In [IrCl₆]³⁻.", "B3LYP-D4": 2.419}]}]}